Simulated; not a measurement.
{"formula": "MgP6N12H4", "space_group": "Cmce", "property": "relaxed structure and formation energy", "method": {"name": "r²SCAN", "program": "dft", "known_error": "On compounds other than oxides and halides in our tests, it missed measured formation enthalpies by 0.06 eV per atom and volumes by 1.6% on average. Its competing phases and elements may have used any of our builds. Put on one zero, their energies agreed within 0.13 meV per atom in nine of ten, but about one magnetic run in fifty ended in another state."}, "notes": ["A learned potential took the relaxation's first steps, and DFT finished it. No distortion of lower symmetry was looked for, except any that an order of spins or orbitals brings, so the crystal may be unstable against one.", "The hull is built from a list of measured and predicted phases of these elements, in the same method. Most of those were relaxed by a learned potential and then loosely by DFT, which in a few left the potential's cell as it was.", "A label such as P1 counts that element's sites, in the structure's order.", "The formation energy is relative to hcp Mg, black P (measured enthalpies usually start from red P or else from white P, which lies higher), N₂ molecules and H₂ molecules.", "Our list of phases has no other structure of this formula, so none was compared.", "The gap in r²SCAN is typically 20 to 30% too narrow, by our tests."], "values": {"formation_energy_eV_per_atom": -0.615, "energy_above_hull_meV_per_atom": 0, "cohesive_energy_eV_per_atom": 4.48, "band_gap_eV": 4.73, "gap_is_direct": false, "least_direct_gap_eV": 4.78, "density_g_per_cm3": 2.89, "volume_Å3_per_atom": 9.54, "magnetic_order": "none", "dimensions_of_bonding": 3, "is_polar": false, "nearest_neighbours_Å": {"N–H": 1.02, "P–N": 1.59, "Mg–N": 2.24}, "neighbours": {"Mg": "6 N (2 at 2.24 and 4 at 2.28 Å) [MgN₆ octahedron, angles 86 to 94°]", "P1 and P2": "4 N at 1.59 to 1.70 Å", "N1": "2 P at 1.59 and 1.61 Å (133° apart)", "N2 and N4": "2 P at 1.61 to 1.62 Å (120 to 121° apart) and 1 Mg at 2.24 to 2.28 Å", "N3": "1 H at 1.02 Å and 2 P at 1.66 and 1.70 Å (P–N–P 130°)", "H": "1 N at 1.02 Å, facing 1 N at 2.23 Å (N–H···N 169°)"}, "lowest_mixture_of_other_formulas": [{"formula": "PN2H", "space_group": "P2_12_12_1", "share_of_atoms": 0.696, "formation_energy_eV_per_atom": -0.476, "structure_is_from": "the Materials Project"}, {"formula": "MgP2N4", "space_group": "I-4", "share_of_atoms": 0.304, "formation_energy_eV_per_atom": -0.851, "structure_is_from": "our own calculations"}], "energy_above_that_mixture_meV_per_atom": -24}, "structure": {"cell": {"a": 8.441, "b": 4.838, "c": 21.483}, "sites": [["Mg", "4a", 0, 0, 0], ["P", "8f", 0, 0.0965, 0.2889], ["P", "16g", 0.1646, 0.0041, 0.413], ["N", "8f", 0, 0.0772, 0.774], ["N", "8f", 0, 0.13, 0.4377], ["N", "16g", 0.1525, 0.0212, 0.3343], ["N", "16g", 0.1844, 0.1844, 0.0658], ["H", "16g", 0.2398, 0.0154, 0.1872]], "relaxed_in": "r²SCAN", "before_relaxation": {"source": "a calculated one from the Materials Project", "space_group": "Cmce", "cell": {"a": 8.508, "b": 4.877, "c": 21.724}, "sites": [["Mg", "4a", 0, 0, 0], ["P", "8f", 0, 0.094, 0.289], ["P", "16g", 0.1645, 0.0055, 0.4128], ["N", "8f", 0, 0.0817, 0.7731], ["N", "8f", 0, 0.1301, 0.4374], ["N", "16g", 0.1519, 0.0226, 0.3346], ["N", "16g", 0.1854, 0.187, 0.0659], ["H", "16g", 0.2413, 0.0064, 0.1873]]}}, "notes_on_the_results": {"notes": ["Through its 6 N, Mg shares corners with 12 P. Through its 4 N, P1 shares corners with 4 P (P–N–P 130 to 133°). Through its 4 N, P2 shares corners with 3 Mg and 4 P (P–N–P 120 to 130°).", "The relaxed crystal is itself among the listed phases, one from the Materials Project, and the Materials Project or the COD lists a sample in its space group.", "No moments survive from a start with parallel spins.", "The band gap is indirect, from a point near k = (0, 0.63, 0) to Γ. The least direct gap lies at Γ. Here k is in the reciprocal axes of the conventional cell."]}, "run_times": {"relaxation_and_ground_state": ["The learned potential PET-MAD, first guess at the structure, which DFT may not use (46 atoms): 19 s on 4 vCPUs (Intel Xeon).", "r²SCAN single point, 2 runs (46 atoms): 12 s (24 k-points, spin-polarised) and 17 s (96 k-points) on 16 vCPUs (AMD EPYC).", "r²SCAN relaxation (46 atoms, 24 k-points, 7 steps): 10 s on 16 vCPUs (AMD EPYC).", "r²SCAN single point with band energies, 3 runs (46 atoms, 24 k-points): from 7 s (bands at 7 k-points) to 20 s (bands at 56 k-points) on 16 vCPUs (AMD EPYC), summing to 37 s.", "Together these used 22 vCPU-minutes."]}}